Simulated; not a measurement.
{"formula": "SrAl2O(BO3)2", "space_group": "R32", "property": "large polarons", "method": {"name": "r²SCAN, by Fröhlich's model and Feynman's solution of it, from the band masses, the Born charges and the vibrations at Γ", "program": "dft", "known_error": "In our tests on six simple semiconductors and halides, the electrons' coupling lay within 20% of the value that follows from measurements in five (listed by Devreese, arXiv:cond-mat/0004497) and was half of it in CuCl (whose measured phonon we took from memory), and holes, edges of d or f bands and compounds of Pb, Bi or Po weren't tested."}, "notes": ["Masses are in electron masses, at the polar phonons' energy from each band edge, and α is the Fröhlich coupling. The model leaves out short-range forces, which can trap a carrier whatever its α.", "Here k is in the reciprocal vectors of the cell that is given.", "The remaining notes are on the crystal's structure and ground state.", "The gap in r²SCAN is typically 20 to 30% too narrow, by our tests."], "caution": "Some of these results are doubtful; see the notes after them.", "values": {"electron_frohlich_coupling": 2.8, "electron_polaron_binding_meV": 178, "electron_polaron_mass_m_e": 0.97, "hole_frohlich_coupling": null, "hole_polaron_binding_meV": null, "hole_polaron_mass_m_e": null, "mean_longitudinal_polar_phonon_meV": 61}, "structure": {"cell": {"a": 4.903, "c": 24.115}, "sites": [["Sr", "3a", 0, 0, 0], ["Al", "6c", 0, 0, 0.4304], ["B", "6c", 0, 0, 0.2651], ["O", "3b", 0, 0, 0.5], ["O", "18f", 0.0293, 0.4211, 0.9342]], "relaxed_in": "r²SCAN", "starting_structure": "a calculated one from the Open Quantum Materials Database"}, "ground_state": {"method": "r²SCAN", "program": "dft", "energy_above_hull_meV_per_atom": 23, "magnetic_order": "none"}, "notes_on_the_results": {"notes": ["ε∞ is 2.37 and ε₀ is 5.28, and 1/ε∞ − 1/ε₀, as a mean over directions, is 0.232. The longitudinal polar modes that screen most lie between 20 and 173 meV. One mean stands for them only roughly.", "Electrons, at Γ: the conductivity mass is 0.54, and α uses ⟨√m⟩² = 0.54. Summed over the polar modes, α is 2.80, and with a mean phonon of 61 meV the length √(ħ/2mω) is 10.8 Å. The polaron is bound by 178 meV, and its mass is 0.97.", "Holes, at the zone-boundary point k = (0.5, 0, 0.5): the conductivity mass is 7.3, and α uses ⟨√m⟩² = 7.7. Summed over the polar modes, α is 10.63, and with a mean phonon of 62 meV the length √(ħ/2mω) is 2.8 Å. The polaron is bound by 915 meV, and its mass is 2100. With the band's anisotropy, the coupling adds to the polaron's mass, to first order, as α = 14.33 would in a round band. By direction and band, the masses run from about 3.0 to 49 or more, so one mass stands for them only roughly. The polaron's binding and mass are unsure, since so strongly coupled a carrier may well trap itself and hop, which a large polaron's model doesn't describe. Many carriers would lie further from the edge than the band was followed, so the conductivity mass and the polaron's mass are rough. None of these numbers for the holes counts as a value, since in r²SCAN another valley, or a flat stretch of the band, lies within 0.05 eV of their edge, and the model leaves that out.", "Each band within 0.12 eV of an edge is calculated out to 0.4 Å⁻¹ from it, and interpolated smoothly between the calculated directions. The conductivity mass is from the carriers' mean squared speed in those bands, by Boltzmann's weights. Their kT is set to two fifths of the phonons' energy, so that a parabolic band's current would be carried at that energy.", "For the coupling and the range of masses, a band is taken as a parabola in each direction, which understates α and the polaron's mass where it flattens further out. Where it doesn't reach the phonons' energy, the parabola is fitted where it comes nearest to that, and is rough. In the coupling, a split-off band counts by its Boltzmann factor at 300 K, or is left out if it's over 0.04 eV away and flat in some direction. A polaron's mass is the conductivity mass times the factor that Feynman's whole solution gives for the ellipsoid that best fits its band.", "The lowest vibration at Γ, at 27 cm⁻¹, is too near zero to tell whether the crystal would distort."]}, "run_times": {"this_property": ["r²SCAN DFPT Γ-point phonons, permittivity and Born charges with their ground state (12 atoms, 64 k-points, further k-points of its own for the field's response): 22 s on 16 vCPUs (Intel Xeon).", "r²SCAN single point with band energies, 2 runs (12 atoms, 64 k-points): 21 s (bands at 56 k-points) and 30 s (bands at 98 k-points) on 4 vCPUs (Intel Xeon).", "Together these used 9.3 vCPU-minutes."]}}